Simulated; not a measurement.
{"formula": "AuSn", "space_group": "Cmcm", "property": "optical response and colour of a metal", "method": {"name": "r²SCAN", "program": "dft", "known_error": "In our tests on 21 metals, its reflectance near 633 nm missed the measured one by 4 percentage points in the median, but by 19 to 28 in copper, TiN and AuAl₂, and in an earlier test by 38 in VN."}, "notes": ["The spectrum is that of independent particles, without local fields or spin–orbit coupling. The free electrons' damping isn't calculated, but taken as 0.1 eV. The transitions between bands are smeared by 0.1 eV, and their lifetimes, which would smooth peaks and dips, are left out.", "A reflectance is a flat surface's at normal incidence, and the colour is that of its mirror reflection in daylight. They and ε are means over polarisations. The film is free-standing and has that mean ε, and the sunlight is AM1.5G. The sphere is far smaller than the wavelength, and a value for a range is a mean over photon energy.", "r²SCAN puts the filled d bands of Au too high, so any transitions from them begin too low, in a true metal by some tenths of an eV.", "The lowest plasmon is taken as the first energy at which ε₁ rises through zero with an ε₂ under 2, or under 5 if that zero is sharp. The strongest peak of energy loss can lie far higher. Over 8 eV ε₁ often grazes zero, so the plasmon can be many eV wide, and another zero could have counted. Its energy hasn't been tested against measurement."], "values": {"unscreened_plasma_energy_of_free_electrons_eV": 8.85, "least_unscreened_plasma_energy_over_polarisations_eV": 7.95, "polarisation_of_plasmon_and_onset": "along a", "lowest_plasmon_eV": 11.13, "interband_onset_eV": null, "reflectance_percent": {"450 nm": 67, "550 nm": 78, "633 nm": 84, "650 nm": 85}, "permittivity_at_633_nm": {"ε1": -25, "ε2": 13}, "interband_ε2": {"0.5 eV": 50, "0.75 eV": 44, "1 eV": 50, "1.25 eV": 36, "1.5 eV": 23, "2 eV": 11, "3 eV": 11, "5 eV": 4.5}, "plasmonic_quality_−ε1/ε2_at_633_nm": 2.0, "colour_CIELAB": {"L*": 91, "a*": 2, "b*": 8, "C*": 8}, "sunlight_absorbed_by_an_opaque_piece_percent": 18, "daylight_through_a_10_nm_film_percent": 26, "width_of_hyperbolic_range_eV": 0.0, "absorption_of_a_small_sphere_in_water_um2_per_um3": {"400 to 700 nm": 13, "700 to 1350 nm": 1.5}, "mean_interband_ε2_from_800_to_2500_nm": 40}, "structure": {"cell": {"a": 4.032, "b": 10.955, "c": 4.01}, "sites": [["Au", "4c", 0, 0.0989, 0.25], ["Sn", "4c", 0, 0.3562, 0.25]], "relaxed_in": "r²SCAN", "starting_structure": "a calculated one from the Alexandria database"}, "ground_state": {"method": "r²SCAN", "program": "dft", "energy_above_hull_meV_per_atom": 53, "magnetic_order": "none"}, "notes_on_the_results": {"notes": ["The free electrons' plasma energy is 8.85 eV (9.4 along a, 7.9 along b and 9.2 along c). The plasmon is given for light polarised along a, where the crystal conducts best. With the transitions between bands, the lowest plasmon lies at 11.13 eV, where that polarisation's ε₁ rises through zero and ε₂, with the free electrons' part, is 1.2.", "For light polarised along a, the ε₂ of the transitions between bands is already over 1 at 0.3 eV, the lowest energy that is looked at, so no onset is given. A clear window, in which it stays under 1 just above the plasmon, is looked for only where the plasmon lies under 5 eV.", "At 633 nm, depending on the polarisation, it reflects 86% along a, 80% along b and 85% along c, a contrast of 6 points.", "The absorption of a small sphere of it in water has no strong, clear peak between 0.5 and 5 eV, but rises to 118 μm² per μm³ by 5 eV. The sphere's plasmon needs ε₁ near −3.5 and a small ε₂.", "The remaining notes are on the crystal's structure and ground state.", "The crystal lies 53 meV per atom above another structure of this formula, a measured one (COD 1510301) in space group P6_3/mmc."]}, "run_times": {"this_property": ["r²SCAN single point with independent-particle optics (4 atoms, 672 k-points, 26 empty bands): 7.6 min on 4 vCPUs (AMD EPYC)."]}}